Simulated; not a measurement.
{"formula": "Cr2O3", "space_group": "R-3c", "property": "the elastic constants, and the bulk, shear and Young's moduli", "method": {"name": "small strains, starting from the crystal as relaxed in vdW-DF-cx", "program": "VASP 6.6.1", "run_in": "vdW-DF-cx", "as_run": ["VASP strained the relaxed crystal, in vdW-DF-cx."], "in_general": "The cell is strained slightly along each independent direction, its atoms are relaxed, and the elastic constants are read from the stresses, in the ground state's own method and magnetic order. The moduli are Hill's means for a dense polycrystal at 0 K. They say how a perfect crystal gives at first, and nothing of when it yields or breaks. Our DFT code, VASP or ABINIT gives the forces and stresses, and our own scripts fit the constants to them. Outside our DFT code they also relax the atoms, and they correct VASP's stress for its cutoff."}, "notes": ["VASP strained the relaxed crystal, in vdW-DF-cx."], "structure": {"cell": {"a": 4.873, "c": 13.734}, "sites": [["Cr", "12c", 0, 0, 0.1556], ["O", "18e", 0.314, 0, 0.25]], "relaxed_in": "vdW-DF-cx", "starting_structure": "a measured one from the Crystallography Open Database"}, "values": {"bulk_modulus_in_GPa": 217, "shear_modulus_in_GPa": 98, "Young's_modulus_in_GPa": 255}, "notes_on_the_results": {"notes": ["Elastic constants in GPa (atoms relaxed under strains of about 1%, x along a and y in the plane of a and b): C₁₁ = 307, C₁₂ = 136, C₁₃ = 185, C₃₃ = 341, C₄₄ = 149, C₁₄ = −34.0.", "A polycrystal, by Hill's mean: bulk modulus 217 GPa, shear modulus 97.7 GPa, Young's modulus 255 GPa, Poisson's ratio 0.30."]}, "run_times": {"this_calculation": ["The learned potential PET-OMat, finite-difference Hessian to precondition DFT's relaxation, 5 runs (10 atoms): 8 to 9 s each on 4 vCPUs (AMD EPYC), summing to 44 s.", "VASP, vdW-DF-cx relaxation in a fixed cell for the elastic constants, 5 runs (10 atoms, 6×6×6 k-mesh, spin-polarised): from 2.4 min (2 steps) to 11 min (5 steps) on 16 vCPUs (AMD EPYC), summing to 40 min.", "Together these used 11 vCPU-hours."]}}